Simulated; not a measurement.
{"formula": "ThCo2GeC", "space_group": "Cmcm", "property": "Bader charges", "method": {"name": "r²SCAN, with Bader's analysis of the density", "program": "our DFT code", "known_error": "In our tests on over 100 crystals, our DFT code's and VASP's mean charges of an element differed by 0.01 e in the median, and by about 0.3 e at most, in perchlorates, where our DFT code's match a calculation with all the electrons."}, "notes": ["A Bader charge is not an oxidation state: in a salt it's usually smaller, and in an alloy it also counts how the atoms share the space.", "Our own script averages the atoms' charges, and gives any maximum of the density on a bond between two like atoms of a non-metal or metalloid to those atoms.", "Electrons between the atoms, as in an electride, count as an atom's unless the density has a maximum there.", "The values leave out spin–orbit coupling.", "The remaining notes are on the crystal's structure and ground state.", "r²SCAN puts the magnetic metals Cr, Fe and Co too low in energy beside many of their compounds, so one that has been made can seem unstable, most of all where that element is among its competing phases.", "r²SCAN can give a metal moments that are too large, or that the real one lacks, and can choose the wrong order."], "caution": "The crystal's structure or ground state is in some doubt; see the notes after the results.", "structure": {"cell": {"a": 3.904, "b": 10.958, "c": 6.843}, "sites": [["Th", "4c", 0, 0.4404, 0.25], ["Co", "8f", 0, 0.1592, 0.056], ["Ge", "4c", 0, 0.7226, 0.25], ["C", "4a", 0, 0, 0]], "relaxed_in": "r²SCAN", "starting_structure": "a calculated one from the Alexandria database"}, "values": {"mean_charges_e": {"Th": 1.98, "Co": -0.03, "Ge": -0.52, "C": -1.4}, "mean_basin_volumes_Å3": {"Th": 19.5, "Co": 12.5, "Ge": 16.8, "C": 11.9}}, "ground_state": {"method": "r²SCAN", "program": "our DFT code", "energy_above_hull_meV_per_atom": 40, "magnetic_order": "antiferromagnetic"}, "notes_on_the_results": {"notes": ["The remaining notes are on the crystal's structure and ground state.", "In its magnetic order, a distortion strains the crystal by up to 0.2%, which is averaged out in the structure that is given."]}, "run_times": {"this_property": ["Our DFT code, r²SCAN single point with Bader charges (20 atoms, 336 k-points, spin-polarised): 2.0 min on 16 vCPUs (Intel Xeon)."]}}